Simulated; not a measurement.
{"formula": "Li2PoBr6", "space_group": "P-31m", "property": "spin–orbit splittings at the band edges", "method": {"name": "r²SCAN with spin–orbit coupling", "program": "dft", "known_error": "In our tests on 11 semiconductors with no atom heavier than tellurium, r²SCAN's split-off energies were typically 5% under the measured ones (in Carrier and Wei, arXiv:cond-mat/0403409), while its gaps are usually too narrow, and its spin splittings have had only one test against measurement (Sakano et al., arXiv:1205.3005)."}, "notes": ["The bands, and so the gap, were made self-consistent with spin–orbit coupling, with no atom moved.", "The crystal has an inversion, which with time reversal keeps every level twofold, so no band's spins are split.", "The remaining notes are on the crystal's structure and ground state.", "Nearly all the compounds of Po from which the hull is built are copies of like elements' compounds, so a missing competing phase is likelier than usual.", "Without spin–orbit coupling, the gap in r²SCAN+rVV10 of a compound of Pb, Bi or Po can be far wider than the real one, as it is in PbTe and Bi₂Te₃.", "With spin–orbit coupling a gap in r²SCAN+rVV10 is usually too narrow, so it needn't be nearer the real one than the gap without."], "structure": {"cell": {"a": 6.79, "c": 6.302}, "sites": [["Li", "2c", "1/3", "2/3", 0], ["Po", "1a", 0, 0, 0], ["Br", "6k", 0.3385, 0, 0.2473]], "relaxed_in": "r²SCAN+rVV10", "starting_structure": "a calculated one, made by putting other elements into a structure from the Materials Project or the Crystallography Open Database, with its cell estimated from like compounds, by learned potentials and a fit to DFT's volumes"}, "values": {"r²SCAN_gap_without_the_coupling_eV": 3.08, "r²SCAN_gap_with_the_coupling_eV": 1.82, "valence_top_at": "A", "conduction_bottom_at": "A", "valence_spin_splitting_meV": 0, "valence_spin_splitting_coefficient_α_eV_Å": 0, "conduction_split_off_energy_eV": 1.87, "conduction_spin_splitting_meV": 0, "conduction_spin_splitting_coefficient_α_eV_Å": 0}, "ground_state": {"method": "r²SCAN+rVV10", "program": "dft", "energy_above_hull_meV_per_atom": 0, "magnetic_order": "none"}, "notes_on_the_results": {"notes": ["Without the coupling, the conduction edge at A has three levels within 149 meV. With it, the second pair of levels there lies 1.79 eV higher than the first, and the third 1.95 eV higher. That fits one threefold level which the crystal field has split, with a split-off energy of 1.87 eV, though the levels' orbitals weren't examined.", "Without the coupling, the valence edge isn't a threefold level that lies clear of the other bands, so it gets no split-off energy."]}, "run_times": {"this_property": ["r²SCAN single point, 2 runs (9 atoms): 6 s (4×4×4 k-mesh) and 8 s (150 k-points) on 4 vCPUs (Intel Xeon).", "r²SCAN single point with band energies, 4 runs (9 atoms, 4×4×4 k-mesh): from 6 s (bands at 21 k-points) to 12 s (bands at 32 k-points) on 4 vCPUs, summing to 39 s.", "r²SCAN+SOC single point with band energies (9 atoms, 4×4×4 k-mesh, with a search for the band edges over many further k-points): 46 s on 16 vCPUs (AMD EPYC).", "Together these used 16 vCPU-minutes."]}}